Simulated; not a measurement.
{"property": "adsorption energy", "adsorbate": "SiH2(NHtBu)2", "adsorbate_name": "bis(tert-butylamino)silane", "adsorbate_formula": "C8H22N2Si", "surface": "bare rutile SnO₂(110)", "series": ["Adsorption of the disubstituted silanes, SiH2X2, on bare rutile SnO₂(110), changing the group X", "Adsorption of SiH2(NHtBu)2 on bare oxides, changing the oxide", "Adsorption of SiH2(NHtBu)2 on rutile SnO₂(110), changing how the surface is ended"], "definition": "The energy of the slab with one adsorbate, less those of the relaxed clean slab and the free adsorbate, so that a negative one means binding. It has no zero-point, thermal or spin–orbit term.", "method": "Plane-wave PAW DFT, with a dipole correction and Gaussian smearing of 0.01 eV, extrapolated to none. r²SCAN+rVV10 relaxed the slabs at a cutoff of 570 eV with the Γ point. rev-vdW-DF2, RPBE-D3, HSE06-D3 and ωB97M-V are self-consistent single points on those structures, at 510 eV (570 for ωB97M-V). D3 is the dftd3 library's, with zero damping for RPBE and Becke–Johnson damping for HSE06. The free adsorbate is in a box, at Γ, relaxed from a conformer that the learned potential OrbMol chose. The DFT code's cutoffs are the middle of a smooth edge, and its single points have its search for lower electronic states. The slab's runs have no spin, and that with the adsorbate was tested for a magnetic state.", "slab": "The slab was cut from the bulk crystal, with 4 trilayers, of which the lowest 2 are held. Its back is bare and relaxed. Its pattern was then repeated in a wider cell. Its cell has 128 O and 64 Sn, and one adsorbate on one side, which is 0.58 per nm².", "search": "The learned potential PET-MAD with D3 and another learned potential proposed poses from 240 starts and 48 further moves. DFT took a few steps in 13 trials, and went on to relax 5. The search was for the whole molecule, and didn't look for its reactions, whose products may lie much lower. Starts were put in contact, so a barrier may lie between the gas and a structure here.", "known_errors": "Against 25 measured energies of small molecules on bare MgO, TiO₂ and ZnO, r²SCAN+rVV10 passed our check. It missed them by 0.12 eV on average (20% of their mean), always binding too strongly, and changes between like cases by 0.08 eV (23%). The other methods' errors in the energies were 9% in rev-vdW-DF2, 17% in RPBE-D3, 24% in HSE06-D3 and 19% in ωB97M-V. None of those adsorbates had Si, so this case counts as unchecked. In 76 adsorptions of molecules on silicon and, less often, its oxide and nitride, mostly weak ones, the mean differences from our values corrected to CCSD(T) were 8% (0.05 eV) for r²SCAN+rVV10, 10% for rev-vdW-DF2, 12% for ωB97M-V, 15% for RPBE-D3 and 17% for HSE06-D3. In 70 random cases, two searches that were at least as thorough as this one differed by over 0.05 eV in five (by up to 1.2 eV, or about 50%), and in a sixth only one of them found a minimum with the molecule whole. So a lower structure is missed in a few per cent or more. In 25 cases, 1.3 to 2 times the area moved the energy by 0.02 eV on average (1%), and 0.19 at most. In 27 cases on nine crystalline faces, a slab half as thick again moved it by 0.01 eV on average (1%) and 0.08 at most, but on rutile TiO₂(110) the thickness moved it by up to 0.3 eV (12%).", "notes": ["Binding on this face changes with the number of layers. On the bare slab, split water is bound about 0.1 eV (6%) more weakly than with five or six."], "doubts": ["Some of these results are doubtful; see the notes after them."], "adsorption_energy_eV": {"r²SCAN+rVV10": -2.61, "rev-vdW-DF2": -2.19, "RPBE-D3": -1.97, "HSE06-D3": -2.71, "ωB97M-V": -2.69}, "agreement": "The 5 functionals agree on the sign. They span 0.74 eV, or 28% of r²SCAN+rVV10's value.", "lower_product_from_another_start": {"about": "So in r²SCAN+rVV10 the whole adsorbate is at best metastable. The barrier to this wasn't calculated and may be high, and other products may lie lower.", "mesh": "This state may have a partly filled band, so it and the clean slab also had single points with a Γ-centred 3×3 mesh. Those raise its energy in r²SCAN+rVV10 by 0.71 eV (13% of the first value), and give the values here. A rise from filling a band belongs to this coverage, and would be smaller for a more dilute adsorbate.", "binding": "It is split into C8H21N2Si (bonded to the surface's O) and H (bonded to the surface's O). Within the adsorbate 1 Si–H and 1 N–H bonds opened and 1 N–H bond formed.", "energy_from_the_same_zero_eV": {"r²SCAN+rVV10": -4.6, "rev-vdW-DF2": -4.69, "RPBE-D3": -4.26, "HSE06-D3": null, "ωB97M-V": null}, "why_null": {"HSE06-D3": "It was run only on the first mesh, which is too coarse for this state.", "ωB97M-V": "This state may have a partly filled band, which a hybrid with full exchange at long range doesn't suit."}, "the_same_on_the_first_mesh_which_is_too_coarse_eV": {"r²SCAN+rVV10": -5.31, "rev-vdW-DF2": -5.4, "RPBE-D3": -4.97, "HSE06-D3": -5.26, "ωB97M-V": null}}, "log10_of_the_desorption_rate_per_s": {"about": "Only an estimate, which takes the binding energy for the barrier. Its prefactor of 1e16 per second is assumed, and could be off by two or three powers of ten. Each 0.1 eV of error in the energy is about another, and r²SCAN+rVV10 mostly binds too strongly, so the true rate is probably higher, and may lie outside the range. A reaction may come first.", "150 °C": {"r²SCAN+rVV10": -15, "range_over_the_functionals": [-16, -7]}, "300 °C": {"r²SCAN+rVV10": -7, "range_over_the_functionals": [-8, -1]}}, "in_r²SCAN+rVV10": {"geometry": {"about": "A bond here is a distance within 0.4 Å of the sum of two covalent radii, or 0.3 Å with H.", "binding": "1 of its N is bonded to 1 Sn of the surface; 1 of its H is bonded to 1 Sn of the surface. It donates 2 hydrogen bonds.", "bonds_to_the_surface": {"adsorbate N (which had bonds to 1 C, 1 H and 1 Si) to surface Sn (which had bonds to 5 O)": {"ang": [2.36], "bond_index_ICOBI": [0.41]}, "adsorbate H (which had bonds to 1 Si) to surface Sn (which had bonds to 5 O)": {"ang": [2.0], "bond_index_ICOBI": [0.22]}}, "hydrogen_bonds_ang": [{"adsorbate N–H···O": 1.85}, {"adsorbate N–H···O": 1.88}], "height_of_its_lowest_N_over_the_outermost_O_ang": 0.91, "its_most_changed_bonds_free_and_adsorbed_ang": {"Si–N": [[1.72, 1.81], [1.712, 1.682]], "C–N": [[1.469, 1.554], [1.468, 1.492]], "Si–H": [[1.484, 1.542], [1.489, 1.466]]}, "angles_free_and_adsorbed_deg": {"at its bonded N": [[111.5, 114.8, 129.7], [104.6, 105.1, 111.7]]}, "largest_move_in_the_slab_but_for_H_ang": {"Sn": 0.17}, "shortest_distance_to_its_periodic_images_ang": 6.46}, "parts_of_the_energy_eV": {"straining_the_slab": 0.53, "straining_the_adsorbate": 0.83, "between_its_periodic_images_without_the_slab": 0.0, "joining_the_two_in_those_shapes": -3.97}, "rVV10's_term_within_the_whole_eV": -0.82, "bader_charges_e": {"net_on_the_adsorbate's_atoms": 0.3, "at_its_closest_bonds_before_and_after": {"adsorbate N (which had bonds to 1 C, 1 H and 1 Si)": [-1.55, -1.52], "adsorbate H (which had bonds to 1 Si)": [-0.72, -0.67], "surface Sn (which had bonds to 5 O)": [2.53, 2.54]}}, "dipole_of_the_free_adsorbate_debye": 1.26, "shift_of_the_vacuum_level_on_adsorption_eV": -1.16, "other_relaxed_structures_on_the_first_mesh": [{"binding": "1 of its N is bonded to 1 Sn of the surface. It donates 1 hydrogen bond.", "closest_bonds": ["adsorbate N (which had bonds to 1 C, 1 H and 1 Si) to surface Sn (which had bonds to 5 O), 2.37 Å"], "energy_from_the_same_zero_eV": -2.49}], "structure": {"about": "In Å, from the slab's nearest atom, with z along the outward normal.", "cell_ang": [[14.447, 0.0, 0.0], [-6.233, 11.884, 0.0], [0.0, 0.0, 37.0]], "adsorbate": ["Si -0.32 3.33 1.58", "H -1.36 3.30 0.44", "H -0.93 4.32 2.47", "C -1.14 1.95 4.48", "C -1.20 1.19 3.16", "C -2.61 1.26 2.57", "C -0.80 -0.26 3.37", "N -0.20 1.78 2.21", "H -1.84 1.51 5.20", "H -0.13 1.89 4.91", "H -1.41 3.00 4.36", "H -2.66 0.70 1.63", "H -3.34 0.81 3.25", "H -2.92 2.29 2.40", "H -1.48 -0.74 4.08", "H 0.21 -0.33 3.77", "H -0.84 -0.81 2.43", "H 0.04 1.07 1.51", "C 1.28 6.01 2.41", "C 2.04 4.75 2.00", "C 2.28 3.83 3.19", "C 3.42 5.17 1.47", "N 1.26 3.95 0.93", "H 0.89 6.55 1.55", "H 0.45 5.78 3.08", "H 1.96 6.67 2.95", "H 1.34 3.52 3.66", "H 2.82 2.92 2.90", "H 2.87 4.36 3.94", "H 3.30 6.02 0.78", "H 3.99 4.35 1.03", "H 4.00 5.56 2.31", "H 1.83 3.09 0.75"], "nearest_atoms_of_the_slab": ["O 0.00 0.00 0.00", "O 2.72 1.63 0.00", "Sn -1.60 3.00 -1.52", "O -0.31 7.42 0.00", "Sn 1.25 4.45 -1.38", "O 5.62 2.98 0.02", "O 2.10 6.33 -1.30", "Sn 4.08 5.95 -1.57", "O -0.75 4.87 -1.42", "O 3.29 4.09 -1.40", "O 0.40 2.57 -1.41", "O -2.85 -1.47 0.03", "O -3.62 3.33 -1.30", "O -2.43 1.12 -1.27", "Sn 1.39 0.75 -1.23", "Sn 4.23 2.24 -1.19", "O 2.52 8.90 0.03", "O 4.93 7.80 -1.25", "O -3.11 5.91 0.01", "Sn 1.11 8.18 -1.17", "O 6.08 5.59 -1.26", "Sn -1.45 -0.73 -1.17", "Sn -4.42 1.48 -1.56", "Sn -1.72 6.68 -1.19", "Sn 7.06 3.72 -1.14", "O 2.86 1.41 -2.61"]}}, "orbital_levels_from_the_vacuum_eV": {"about": "A thin slab's edges differ from a thick crystal's, and may be those of either face. An empty level within 1.2 eV of the vacuum is left out.", "r²SCAN+rVV10": {"clean_slab_over_the_whole_zone": {"highest_filled": -7.84, "lowest_empty": -6.4}, "free_adsorbate": {"highest_filled": -5.37}, "with_the_adsorbate_on_the_mesh": {"highest_filled": -6.18, "lowest_empty": -5.21, "shares_of_those_on_the_adsorbate": [0.89, 0.01]}}, "HSE06": {"clean_slab_over_the_whole_zone": {"highest_filled": -8.65, "lowest_empty": -6.23}, "free_adsorbate": {"highest_filled": -6.06}, "with_the_adsorbate_on_the_mesh": {"highest_filled": -6.82, "lowest_empty": -5.06, "shares_of_those_on_the_adsorbate": [0.91, 0.01]}}}, "notes_on_the_results": {"doubts": ["In the product from another start the highest filled level lies on the slab, and in HSE06 is 1.9 eV above that of the clean one, when both are counted from the vacuum on the slab's far side. That is close to the clean one's gap on the relaxations' mesh (2.4 eV), given that a transfer of charge also shifts the bands. So electrons have probably gone into the slab's conduction band. That energy may then depend more than usual on the coverage and the functional, and a self-trapped state, which could be lower, wasn't searched for."]}, "runs_below": "They are those on the slab with its adsorbate, and any that ran out of memory. The references' had like inputs, and are left out with their warnings. The first steps were stopped after six on purpose, which the DFT code can call a failure.", "run_times": ["relaxations with a learned potential, and not DFT (225 atoms): 78 s on one shared H100.", "search for poses with the learned potential PET-MAD-S 1.6.0 and D3 (225 atoms): 3,271 s on 16 vCPUs (AMD EPYC).", "r²SCAN+rVV10 first steps from several poses in the DFT code, 4 runs (225 atoms): 559 to 1,209 s each on 8 vCPUs (AMD EPYC).", "r²SCAN+rVV10 relaxation, 6 runs (225 atoms): 115 to 6,272 s each on 8 vCPUs (AMD EPYC, Intel Xeon).", "r²SCAN+rVV10 single point, 4 runs (225 atoms): 385 to 776 s each on 16 vCPUs (Intel Xeon).", "rev-vdW-DF2 and RPBE single points, 2 runs (225 atoms): 171 to 190 s each on 8 vCPUs (AMD EPYC, Intel Xeon).", "HSE06 single point, 2 runs (225 atoms): 770 to 1,830 s each on 16 vCPUs (AMD EPYC, Intel Xeon).", "run in the DFT code that needed more memory: 1,572 s on 16 vCPUs (Intel Xeon).", "ωB97M-V single point (225 atoms): 2,096 s on 32 vCPUs (Intel Xeon).", "ωB97M-V single point (225 atoms): 4,048 s on 16 vCPUs (Intel Xeon).", "run in the DFT code that needed more memory: 2,641 s on 8 vCPUs (Intel Xeon).", "r²SCAN+rVV10 single point (225 atoms): 187 s on 32 vCPUs (AMD EPYC).", "rev-vdW-DF2 single point (225 atoms): 240 s on 32 vCPUs (Intel Xeon).", "RPBE single point (225 atoms): 171 s on 32 vCPUs (AMD EPYC)."]}